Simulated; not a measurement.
{"formula": "Ti3SeCl7", "space_group": "P3", "property": "effective masses", "method": {"name": "r²SCAN+U+rVV10 without spin–orbit coupling or phonons, as the bare bands' conductivity masses, averaged over each edge's carriers at 300 K", "program": "The DFT code and BoltzTraP2 26.3.1"}, "notes": ["A carrier's mass is the harmonic mean over directions.", "The distance to the next band is the least at one k-point, among the states within 0.1 eV of the edge.", "A density-of-states mass is that of one band with both spins which would hold as many carriers.", "The moments are held in their order, which a real crystal may have lost at 300 K. Another order, even of nearly the same energy, can halve or double a heavy mass.", "Values are capped at 50 mₑ. A heavier mass is only rough, and the interpolation's noise can make it far too light.", "These masses can depend strongly on the U, and with the same U two codes differed by a quarter in one of our tests. Real carriers in such a crystal may hop as small polarons, which are left out.", "Coordinates of k are in the reciprocal axes of the conventional cell.", "The remaining notes are on the crystal's structure and ground state.", "In our tests on five chlorides and bromides, the gap in r²SCAN with a U was up to 1.5 eV too narrow.", "r²SCAN+U+rVV10 can choose the wrong magnetic order, or give one to a crystal that really has none.", "A U can give moments to a compound with one d electron that really has none, as it does the metal SrVO₃, and VO₂, whose ions really pair.", "With a U, an order of the d orbitals can distort a crystal far more than it really does."], "caution": "Some of these results are doubtful; see the notes after them.", "structure": {"cell": {"a": 7.107, "c": 5.954}, "sites": [["Ti", "3d", 0.1595, 0.3195, 0], ["Se", "1a", 0, 0, 0.2667], ["Cl", "1b", "1/3", "2/3", 0.7569], ["Cl", "3d", 0.0112, 0.5022, 0.2188], ["Cl", "3d", 0.3246, 0.1701, 0.7636]], "relaxed_in": "r²SCAN+U+rVV10 (U = 1.4 eV on Ti)", "starting_structure": "a calculated one, made by putting other elements into a structure from the Materials Project or the Crystallography Open Database and relaxing it with the learned potential PET-OMat"}, "values": {"electron_mass_mₑ": 16, "electron_masses_by_direction_mₑ": {"in the ab plane": 11, "along c": "over 50"}, "electron_density_of_states_mass_mₑ": 11, "effective_density_of_conduction_states_at_300_K_per_cm3": 9.1e+20, "conduction_bottom_at": "A", "distance_to_the_next_conduction_band_of_its_spin_eV": 0.0, "distance_to_the_conduction_bottom_of_the_other_spin_eV": 0.36, "hole_mass_mₑ": 7.0, "hole_masses_by_direction_mₑ": {"in the ab plane": 5.0, "along c": 31}, "hole_density_of_states_mass_mₑ": 11, "effective_density_of_valence_states_at_300_K_per_cm3": 9.7e+20, "valence_top_at": "near k = (0.45, 0.03, 0.14)", "distance_to_the_next_valence_band_of_its_spin_eV": 0.0, "distance_to_the_valence_top_of_the_other_spin_eV": 1.24}, "ground_state": {"method": "r²SCAN+U+rVV10", "program": "dft", "energy_above_hull_meV_per_atom": 10, "magnetic_order": "ferromagnetic", "kind_of_order_is_decided_in_this_method": false}, "notes_on_the_results": {"notes": ["Electrons, whose edge lies at A: 11.1 mₑ in the ab plane and 79 along c, with a harmonic mean of 15.5. Their density-of-states mass, that of one band with both spins which would hold as many carriers as all their valleys do, is 11.0 mₑ. Two bands of one spin meet at the edge, to within 5 meV. The other spin's edge lies about 0.36 eV higher.", "The valence band comes within 0.02 eV of its top at a point near k = (0.44, 0.06, 0.14) too.", "HSE06 puts the conduction bottom near k = (0, 0, 0.25), so the electrons' masses may differ from these.", "The remaining notes are on the crystal's structure and ground state.", "The crystal's relaxation began in space group P3m1 with 11 atoms in the primitive cell, and didn't keep that symmetry."], "on_the_method": {"known_error": "We have no test on magnets or on bands as narrow as its electrons' and holes', whose masses depend strongly on the functional and the U, and whose real carriers often hop as small polarons."}}, "run_times": {"this_property": ["r²SCAN+U+rVV10 single point with band energies, 6 runs (11 atoms, 180 k-points, spin-polarised): from 30 s (bands at 2 k-points) to 63 s (bands at 320 k-points) on 16 vCPUs, summing to 4.7 min.", "BoltzTraP2, band interpolation and Boltzmann transport (11 atoms, 11 bands, 657 irreducible k-points): 10 s on 4 vCPUs (Intel Xeon).", "Together these used 75 vCPU-minutes."]}}